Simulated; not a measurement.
{"series": "Core levels after adsorption of benzotriazole on bare oxides", "what_changes": "the oxide", "about": "These values are gathered from the members' own records, and the series may have further members that aren't given here. A pair of members is compared in the methods that have both. The methods disagree on it if two put it in opposite orders, each by more than any stated margin, and it's otherwise too close to tell if one is within that margin. Signs are counted likewise. A percentage is null where the mean size is within the margin. Agreement between methods doesn't show that they're right.", "quantities": [{"quantity": "N 1s binding energy from the clean face's vacuum level, in eV", "methods_and_checks": ["Plane-wave PAW DFT in VASP 6.6.1, as the difference of total energies with and without a core hole, corrected on a surface for the hole's periodic images. Each functional takes the same structure, which r²SCAN+rVV10 in our DFT code relaxed, mostly from a learned potential's proposal. Each element's binding energies are tied to one measured line, so the functionals' agreement on their size shows little, and it's their changes between members that test them. The runs have a frozen core, and on our test molecules r²SCAN's 2p shifts of Al, Si, P and S were on average 6 to 7% larger than all-electron PySCF's, by up to 0.6 eV, and some metals' were off by as large a share or more. A small shift whose initial- and final-state parts nearly cancel can be off by a larger one. A member with unlike atoms of an element gives the sort that its note names. Unless the quantity names an element, that atom can be of another element from one member to the next, as the one that binds comes first. Outside metals each face has its own zero, its vacuum level, so a change of binding energy between faces includes that of their potentials, and spectra wouldn't show it as it stands. Members can differ in their site and coverage, and their own records have the known errors."], "members": [{"member": "bare α-Al₂O₃(0001)", "note": "1s of N in benzotriazole, bonded to 2 N, and to Al of the surface; its sort is unchecked against measurements", "r²SCAN": 406.32, "HSE06": 406.43, "PBEsol": 406.39}, {"member": "bare anatase TiO₂(101)", "note": "1s of N in benzotriazole, bonded to 2 N, and to Ti of the surface; its sort is unchecked against measurements", "r²SCAN": 406.19, "HSE06": 406.39, "PBEsol": 406.21}, {"member": "bare monoclinic ZrO₂(-111)", "note": "1s of N in benzotriazole, bonded to N and C, and to Zr of the surface; its own record has a doubt; its sort is unchecked against measurements. Its energy was slow to settle, probably as electrons drifted into a level that the hole pulls down, so every functional's value may include some or all of that transfer.", "HSE06": 406.03, "PBEsol": 405.87}, {"member": "bare monoclinic HfO₂(-111)", "note": "1s of N in benzotriazole, bonded to N and C, and to Hf of the surface; its own record has a doubt; its sort is unchecked against measurements. Its energy was slow to settle, probably as electrons drifted into a level that the hole pulls down, so every functional's value may include some or all of that transfer.", "HSE06": 406.26, "PBEsol": 406.11}]}, {"quantity": "shift from free benzotriazole's N bonded to 2 N, in eV", "methods_and_checks": ["Plane-wave PAW DFT in VASP 6.6.1, as the difference of total energies with and without a core hole, corrected on a surface for the hole's periodic images. Each functional takes the same structure, which r²SCAN+rVV10 in our DFT code relaxed, mostly from a learned potential's proposal. Each element's binding energies are tied to one measured line, so the functionals' agreement on their size shows little, and it's their changes between members that test them. The runs have a frozen core, and on our test molecules r²SCAN's 2p shifts of Al, Si, P and S were on average 6 to 7% larger than all-electron PySCF's, by up to 0.6 eV, and some metals' were off by as large a share or more. A small shift whose initial- and final-state parts nearly cancel can be off by a larger one. A member with unlike atoms of an element gives the sort that its note names. Unless the quantity names an element, that atom can be of another element from one member to the next, as the one that binds comes first. Outside metals each face has its own zero, its vacuum level, so a change of binding energy between faces includes that of their potentials, and spectra wouldn't show it as it stands. Members can differ in their site and coverage, and their own records have the known errors."], "members": [{"member": "bare α-Al₂O₃(0001)", "note": "1s of N in benzotriazole, bonded to 2 N, and to Al of the surface; counted from free benzotriazole's N bonded to 2 N; its sort is unchecked against measurements", "r²SCAN": 0.16, "HSE06": 0.13, "PBEsol": 0.16}, {"member": "bare anatase TiO₂(101)", "note": "1s of N in benzotriazole, bonded to 2 N, and to Ti of the surface; counted from free benzotriazole's N bonded to 2 N; its sort is unchecked against measurements", "r²SCAN": 0.04, "HSE06": 0.09, "PBEsol": -0.01}, {"member": "bare monoclinic ZrO₂(-111)", "note": "1s of N in benzotriazole, bonded to 2 N, and to Zr of the surface; counted from free benzotriazole's N bonded to 2 N; its own record has a doubt; its sort is unchecked against measurements. Its energy was slow to settle, probably as electrons drifted into a level that the hole pulls down, so every functional's value may include some or all of that transfer.", "HSE06": 0.74, "PBEsol": 0.65}, {"member": "bare monoclinic HfO₂(-111)", "note": "1s of N in benzotriazole, bonded to 2 N, and to Hf of the surface; counted from free benzotriazole's N bonded to 2 N; its own record has a doubt; its sort is unchecked against measurements. Its energy was slow to settle, probably as electrons drifted into a level that the hole pulls down, so every functional's value may include some or all of that transfer.", "HSE06": 0.93, "PBEsol": 0.85}]}, {"quantity": "C 1s binding energy from the clean face's vacuum level, in eV", "methods_and_checks": ["Plane-wave PAW DFT in VASP 6.6.1, as the difference of total energies with and without a core hole, corrected on a surface for the hole's periodic images. Each functional takes the same structure, which r²SCAN+rVV10 in our DFT code relaxed, mostly from a learned potential's proposal. Each element's binding energies are tied to one measured line, so the functionals' agreement on their size shows little, and it's their changes between members that test them. The runs have a frozen core, and on our test molecules r²SCAN's 2p shifts of Al, Si, P and S were on average 6 to 7% larger than all-electron PySCF's, by up to 0.6 eV, and some metals' were off by as large a share or more. A small shift whose initial- and final-state parts nearly cancel can be off by a larger one. A member with unlike atoms of an element gives the sort that its note names. Unless the quantity names an element, that atom can be of another element from one member to the next, as the one that binds comes first. Outside metals each face has its own zero, its vacuum level, so a change of binding energy between faces includes that of their potentials, and spectra wouldn't show it as it stands. Members can differ in their site and coverage, and their own records have the known errors."], "members": [{"member": "bare α-Al₂O₃(0001)", "note": "1s of C in benzotriazole, bonded to N and 2 C; the mean of 1 at 290.91 and 1 at 291.30 in r²SCAN; its sort is unchecked against measurements", "r²SCAN": 291.1, "HSE06": 291.2, "PBEsol": 291.17}, {"member": "bare anatase TiO₂(101)", "note": "1s of C in benzotriazole, bonded to N and 2 C; the mean of 1 at 291.02 and 1 at 291.49 in r²SCAN; its sort is unchecked against measurements", "r²SCAN": 291.26, "HSE06": 291.39, "PBEsol": 291.28}, {"member": "bare monoclinic ZrO₂(-111)", "note": "1s of C in benzotriazole, bonded to N and 2 C; its sort is unchecked against measurements", "r²SCAN": 291.76, "HSE06": 291.87, "PBEsol": 291.79}, {"member": "bare monoclinic HfO₂(-111)", "note": "1s of C in benzotriazole, bonded to N and 2 C; its sort is unchecked against measurements", "r²SCAN": 291.96, "HSE06": 292.06, "PBEsol": 291.98}], "agreement": {"margin": 0.1, "all methods": {"on_each_member's_sign": {"agree": 4, "disagree": 0}, "on_each_pair's_order": {"agree": 6, "disagree": 0}}, "HSE06 against r²SCAN": {"on_each_member's_sign": {"agree": 4, "disagree": 0}, "on_each_pair's_order": {"agree": 6, "disagree": 0}, "mean_difference": 0.11, "mean_absolute_difference_as_percent_of_the_mean_size": 0.0, "mean_absolute_difference_in_changes_between_members_as_percent_of_their_mean_size": 3.2}, "PBEsol against r²SCAN": {"on_each_member's_sign": {"agree": 4, "disagree": 0}, "on_each_pair's_order": {"agree": 6, "disagree": 0}, "mean_difference": 0.035, "mean_absolute_difference_as_percent_of_the_mean_size": 0.0, "mean_absolute_difference_in_changes_between_members_as_percent_of_their_mean_size": 5.2}}}, {"quantity": "shift from free benzotriazole's C bonded to N and 2 C, in eV", "methods_and_checks": ["Plane-wave PAW DFT in VASP 6.6.1, as the difference of total energies with and without a core hole, corrected on a surface for the hole's periodic images. Each functional takes the same structure, which r²SCAN+rVV10 in our DFT code relaxed, mostly from a learned potential's proposal. Each element's binding energies are tied to one measured line, so the functionals' agreement on their size shows little, and it's their changes between members that test them. The runs have a frozen core, and on our test molecules r²SCAN's 2p shifts of Al, Si, P and S were on average 6 to 7% larger than all-electron PySCF's, by up to 0.6 eV, and some metals' were off by as large a share or more. A small shift whose initial- and final-state parts nearly cancel can be off by a larger one. A member with unlike atoms of an element gives the sort that its note names. Unless the quantity names an element, that atom can be of another element from one member to the next, as the one that binds comes first. Outside metals each face has its own zero, its vacuum level, so a change of binding energy between faces includes that of their potentials, and spectra wouldn't show it as it stands. Members can differ in their site and coverage, and their own records have the known errors."], "members": [{"member": "bare α-Al₂O₃(0001)", "note": "1s of C in benzotriazole, bonded to N and 2 C; the mean of 1 at -0.27 and 1 at -0.49 in r²SCAN; counted from free benzotriazole's C bonded to N and 2 C (the one at 291.17 eV in r²SCAN, 1.38, 1.40 and 1.41 Å from its heavy neighbours) and free benzotriazole's C bonded to N and 2 C (the one at 291.79 eV in r²SCAN, 1.36, 1.39 and 1.41 Å from its heavy neighbours); its sort is unchecked against measurements", "r²SCAN": -0.38, "HSE06": -0.35, "PBEsol": -0.41}, {"member": "bare anatase TiO₂(101)", "note": "1s of C in benzotriazole, bonded to N and 2 C; the mean of 1 at -0.15 and 1 at -0.30 in r²SCAN; counted from free benzotriazole's C bonded to N and 2 C (the one at 291.17 eV in r²SCAN, 1.38, 1.40 and 1.41 Å from its heavy neighbours) and free benzotriazole's C bonded to N and 2 C (the one at 291.79 eV in r²SCAN, 1.36, 1.39 and 1.41 Å from its heavy neighbours); its sort is unchecked against measurements", "r²SCAN": -0.22, "HSE06": -0.17, "PBEsol": -0.3}, {"member": "bare monoclinic ZrO₂(-111)", "note": "1s of C in benzotriazole, bonded to N and 2 C; counted from free benzotriazole's C bonded to N and 2 C (the one at 291.17 eV in r²SCAN, 1.38, 1.40 and 1.41 Å from its heavy neighbours); its sort is unchecked against measurements. Of its like atoms that share a line, only the one with the hole gives the shift. They differ in the gas, so a step to another member can include a change of atom.", "r²SCAN": 0.59, "HSE06": 0.63, "PBEsol": 0.5}, {"member": "bare monoclinic HfO₂(-111)", "note": "1s of C in benzotriazole, bonded to N and 2 C; counted from free benzotriazole's C bonded to N and 2 C (the one at 291.17 eV in r²SCAN, 1.38, 1.40 and 1.41 Å from its heavy neighbours); its sort is unchecked against measurements. Of its like atoms that share a line, only the one with the hole gives the shift. They differ in the gas, so a step to another member can include a change of atom.", "r²SCAN": 0.78, "HSE06": 0.82, "PBEsol": 0.69}], "agreement": {"margin": 0.1, "all methods": {"on_each_member's_sign": {"agree": 4, "disagree": 0}, "on_each_pair's_order": {"agree": 6, "disagree": 0}}, "HSE06 against r²SCAN": {"on_each_member's_sign": {"agree": 4, "disagree": 0}, "on_each_pair's_order": {"agree": 6, "disagree": 0}, "mean_difference": 0.04, "mean_absolute_difference_as_percent_of_the_mean_size": 8.1, "mean_absolute_difference_in_changes_between_members_as_percent_of_their_mean_size": 1.4}, "PBEsol against r²SCAN": {"on_each_member's_sign": {"agree": 4, "disagree": 0}, "on_each_pair's_order": {"agree": 6, "disagree": 0}, "mean_difference": -0.0725, "mean_absolute_difference_as_percent_of_the_mean_size": 14.7, "mean_absolute_difference_in_changes_between_members_as_percent_of_their_mean_size": 4.4}}}, {"quantity": "shift from free benzotriazole's N bonded to H, C and N, in eV", "methods_and_checks": ["Plane-wave PAW DFT in VASP 6.6.1, as the difference of total energies with and without a core hole, corrected on a surface for the hole's periodic images. Each functional takes the same structure, which r²SCAN+rVV10 in our DFT code relaxed, mostly from a learned potential's proposal. Each element's binding energies are tied to one measured line, so the functionals' agreement on their size shows little, and it's their changes between members that test them. The runs have a frozen core, and on our test molecules r²SCAN's 2p shifts of Al, Si, P and S were on average 6 to 7% larger than all-electron PySCF's, by up to 0.6 eV, and some metals' were off by as large a share or more. A small shift whose initial- and final-state parts nearly cancel can be off by a larger one. A member with unlike atoms of an element gives the sort that its note names. Unless the quantity names an element, that atom can be of another element from one member to the next, as the one that binds comes first. Outside metals each face has its own zero, its vacuum level, so a change of binding energy between faces includes that of their potentials, and spectra wouldn't show it as it stands. Members can differ in their site and coverage, and their own records have the known errors."], "members": [{"member": "bare α-Al₂O₃(0001)", "note": "1s of N in benzotriazole, bonded to H, N and C; counted from free benzotriazole's N bonded to H, C and N; its sort is unchecked against measurements", "r²SCAN": -1.05, "HSE06": -1.03, "PBEsol": -1.08}, {"member": "bare anatase TiO₂(101)", "note": "1s of N in benzotriazole, bonded to H, N and C; counted from free benzotriazole's N bonded to H, C and N; its sort is unchecked against measurements", "r²SCAN": -0.67, "HSE06": -0.62, "PBEsol": -0.74}, {"member": "bare monoclinic ZrO₂(-111)", "note": "1s of N in benzotriazole, bonded to H, N and C; counted from free benzotriazole's N bonded to H, C and N; its sort is unchecked against measurements", "r²SCAN": 0.58, "HSE06": 0.64, "PBEsol": 0.5}, {"member": "bare monoclinic HfO₂(-111)", "note": "1s of N in benzotriazole, bonded to H, N and C; counted from free benzotriazole's N bonded to H, C and N; its sort is unchecked against measurements", "r²SCAN": 0.79, "HSE06": 0.84}]}, {"quantity": "shift from free benzotriazole's N bonded to N and C, in eV", "methods_and_checks": ["Plane-wave PAW DFT in VASP 6.6.1, as the difference of total energies with and without a core hole, corrected on a surface for the hole's periodic images. Each functional takes the same structure, which r²SCAN+rVV10 in our DFT code relaxed, mostly from a learned potential's proposal. Each element's binding energies are tied to one measured line, so the functionals' agreement on their size shows little, and it's their changes between members that test them. The runs have a frozen core, and on our test molecules r²SCAN's 2p shifts of Al, Si, P and S were on average 6 to 7% larger than all-electron PySCF's, by up to 0.6 eV, and some metals' were off by as large a share or more. A small shift whose initial- and final-state parts nearly cancel can be off by a larger one. A member with unlike atoms of an element gives the sort that its note names. Unless the quantity names an element, that atom can be of another element from one member to the next, as the one that binds comes first. Outside metals each face has its own zero, its vacuum level, so a change of binding energy between faces includes that of their potentials, and spectra wouldn't show it as it stands. Members can differ in their site and coverage, and their own records have the known errors."], "members": [{"member": "bare α-Al₂O₃(0001)", "note": "1s of N in benzotriazole, bonded to N and C; counted from free benzotriazole's N bonded to N and C; its own record has a doubt; its sort is unchecked against measurements. Its energy was slow to settle, probably as electrons drifted into a level that the hole pulls down, so every functional's value may include some or all of that transfer.", "HSE06": -0.18, "PBEsol": -0.24}, {"member": "bare anatase TiO₂(101)", "note": "1s of N in benzotriazole, bonded to N and C; counted from free benzotriazole's N bonded to N and C; its sort is unchecked against measurements", "r²SCAN": -0.18, "HSE06": -0.15}, {"member": "bare monoclinic ZrO₂(-111)", "note": "1s of N in benzotriazole, bonded to N and C, and to Zr of the surface; counted from free benzotriazole's N bonded to N and C; its own record has a doubt; its sort is unchecked against measurements. Its energy was slow to settle, probably as electrons drifted into a level that the hole pulls down, so every functional's value may include some or all of that transfer.", "HSE06": 0.71, "PBEsol": 0.61}, {"member": "bare monoclinic HfO₂(-111)", "note": "1s of N in benzotriazole, bonded to N and C, and to Hf of the surface; counted from free benzotriazole's N bonded to N and C; its own record has a doubt; its sort is unchecked against measurements. Its energy was slow to settle, probably as electrons drifted into a level that the hole pulls down, so every functional's value may include some or all of that transfer.", "HSE06": 0.95, "PBEsol": 0.85}]}, {"quantity": "shift from free benzotriazole's C bonded to H and 2 C, in eV", "methods_and_checks": ["Plane-wave PAW DFT in VASP 6.6.1, as the difference of total energies with and without a core hole, corrected on a surface for the hole's periodic images. Each functional takes the same structure, which r²SCAN+rVV10 in our DFT code relaxed, mostly from a learned potential's proposal. Each element's binding energies are tied to one measured line, so the functionals' agreement on their size shows little, and it's their changes between members that test them. The runs have a frozen core, and on our test molecules r²SCAN's 2p shifts of Al, Si, P and S were on average 6 to 7% larger than all-electron PySCF's, by up to 0.6 eV, and some metals' were off by as large a share or more. A small shift whose initial- and final-state parts nearly cancel can be off by a larger one. A member with unlike atoms of an element gives the sort that its note names. Unless the quantity names an element, that atom can be of another element from one member to the next, as the one that binds comes first. Outside metals each face has its own zero, its vacuum level, so a change of binding energy between faces includes that of their potentials, and spectra wouldn't show it as it stands. Members can differ in their site and coverage, and their own records have the known errors."], "members": [{"member": "bare α-Al₂O₃(0001)", "note": "1s of C in benzotriazole, bonded to H and 2 C; counted from free benzotriazole's C bonded to H and 2 C (the mean of 4 such atoms, at 290.61 eV in r²SCAN, which lie from 290.48 to 290.77); its own record has a doubt; its sort is unchecked against measurements. Its energy was slow to settle, probably as electrons drifted into a level that the hole pulls down, so every functional's value may include some or all of that transfer.", "HSE06": -0.36, "PBEsol": -0.44}, {"member": "bare anatase TiO₂(101)", "note": "1s of C in benzotriazole, bonded to H and 2 C; counted from free benzotriazole's C bonded to H and 2 C (the mean of 4 such atoms, at 290.61 eV in r²SCAN, which lie from 290.48 to 290.77); its sort is unchecked against measurements", "r²SCAN": -0.16, "HSE06": -0.1, "PBEsol": -0.23}, {"member": "bare monoclinic ZrO₂(-111)", "note": "1s of C in benzotriazole, bonded to H and 2 C; counted from free benzotriazole's C bonded to H and 2 C (the one at 290.48 eV in r²SCAN, 1.38 and 1.41 Å from its heavy neighbours); its sort is unchecked against measurements. Of its like atoms that share a line, only the one with the hole gives the shift. They differ in the gas, so a step to another member can include a change of atom.", "r²SCAN": 0.34, "HSE06": 0.39, "PBEsol": 0.27}, {"member": "bare monoclinic HfO₂(-111)", "note": "1s of C in benzotriazole, bonded to H and 2 C; counted from free benzotriazole's C bonded to H and 2 C (the mean of 4 such atoms, at 290.61 eV in r²SCAN, which lie from 290.48 to 290.77); its own record has a doubt; its sort is unchecked against measurements. Its energy was slow to settle, probably as electrons drifted into a level that the hole pulls down, so every functional's value may include some or all of that transfer.", "HSE06": 0.31, "PBEsol": 0.19}]}, {"quantity": "shift from the substrate's own line, of a surface atom that the species has changed, in eV", "methods_and_checks": ["Plane-wave PAW DFT in VASP 6.6.1, as the difference of total energies with and without a core hole, corrected on a surface for the hole's periodic images. Each functional takes the same structure, which r²SCAN+rVV10 in our DFT code relaxed, mostly from a learned potential's proposal. Each element's binding energies are tied to one measured line, so the functionals' agreement on their size shows little, and it's their changes between members that test them. The runs have a frozen core, and on our test molecules r²SCAN's 2p shifts of Al, Si, P and S were on average 6 to 7% larger than all-electron PySCF's, by up to 0.6 eV, and some metals' were off by as large a share or more. A small shift whose initial- and final-state parts nearly cancel can be off by a larger one. A member with unlike atoms of an element gives the sort that its note names. Unless the quantity names an element, that atom can be of another element from one member to the next, as the one that binds comes first. Outside metals each face has its own zero, its vacuum level, so a change of binding energy between faces includes that of their potentials, and spectra wouldn't show it as it stands. Members can differ in their site and coverage, and their own records have the known errors."], "members": [{"member": "bare α-Al₂O₃(0001)", "note": "2p3/2 of surface Al bonded to 3 O, and to N of the species; its sort is unchecked against measurements", "r²SCAN": -0.39, "HSE06": -0.33, "PBEsol": -0.27}, {"member": "bare anatase TiO₂(101)", "note": "2p3/2 of surface Ti bonded to 5 O, and to N of the species; its own record has a doubt; its sort is unchecked against measurements. Its energy was slow to settle, probably as electrons drifted into a level that the hole pulls down, so every functional's value may include some or all of that transfer.", "PBEsol": 0.0}, {"member": "bare monoclinic ZrO₂(-111)", "note": "3d5/2 of surface Zr bonded to 6 O, and to N of the species; its sort is unchecked against measurements", "r²SCAN": 0.07, "HSE06": 0.08, "PBEsol": 0.05}, {"member": "bare monoclinic HfO₂(-111)", "note": "4f7/2 of surface Hf bonded to 6 O, and to N of the species; its sort is unchecked against measurements", "r²SCAN": 0.12, "HSE06": 0.14, "PBEsol": 0.11}]}]}